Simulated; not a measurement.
{"material": "amorphous SiO₂/largely crystalline HfO₂ with an oxide layer of 75% Ta and 25% Ca", "family": "dipole layers between amorphous silica and largely crystalline hafnia", "design": {"dopant": "Ca", "codopant": "Ta", "share": 75}, "added_cations_1e14_per_cm2": {"Ca": 1.81, "Ta": 5.44}, "method": "Learned potentials made this structure. NEP89 quenched the two films, and PET-MAD relaxed them, and then, with every mass set to 25 u, melted the middle of the stack at 5000 K, held it at 3200 K for 4.5 ps, cooled it to 1400 K in 9 ps and then to 100 K, and relaxed it. r²SCAN at 500 eV (PAW, Γ point, dipole correction) then relaxed it for up to 12 steps, towards 0.12 eV/Å. Atoms tagged 0 stayed where the potentials put them, and those tagged 2 moved as one body. The undoped stacks' and crystalline oxides' values were calculated beforehand in the DFT code, with the same PAW files. A threshold shift is the vacuum step of a blank, which is the same stack with a layer of HfO₂, less this stack's.", "check_against_measurements": "This method missed its check: for six elements, differences between mean shifts were 0.32 V off, where 0.25 was allowed and predicting no change gives 0.44. That supports a large change's direction, and not its size. The other quantities are unchecked. No measured shift was compared for Ca.", "limits": "There is no silicon channel, gate metal or fixed charge, and the layer was put at the interface by hand. The potentials have no explicit long-range electrostatics. PET-MAD's energies favour large dipoles more than r²SCAN's do, so it probably exaggerates differences between layers. The slab's free faces can set its gap. The melt's height is fixed by an assumed volume for each oxide, which the added thickness mostly repeats.", "note": "This is one small glass. Its step scatters from glass to glass by 0.6 to 1.2 V, depending on the layer, so only the mean of many is a prediction. A state's shares are as the DFT code divides it among the atoms, and another division would give other shares.", "zero_of_the_shifts": "The blank only adds HfO₂ to HfO₂, which should shift nothing, yet its vacuum step lies 0.26 ± 0.05 V from that of the stack with no layer, for an unknown cause. So the zero of these shifts is unsure by about that much, and those from the blank were mostly more negative than the measured ones.", "threshold_shift_of_all_cells_V": {"mean": -0.268, "standard_error": 0.07, "cells": 128, "mean_from_the_stack_with_no_layer": -0.003}, "r2SCAN": {"vacuum_step_hafnia_less_silica_eV": -2.028, "slab_gap_eV": 3.047, "highest_filled_state_shares": {"O": 0.93, "Si": 0.06, "Hf": 0.0, "Ca": 0.01, "Ta": 0.0}, "lowest_empty_state_shares": {"O": 0.35, "Si": 0.0, "Hf": 0.23, "Ca": 0.0, "Ta": 0.42}, "threshold_shift_V": 0.326, "largest_force_left_eV_per_angstrom": 0.064, "dopants": {"Ca": {"effective_coordination_number": 4.69, "oxygen_bond_angstrom": 2.367, "share_of_its_oxygens_on_Si": 0.62, "share_of_its_oxygens_on_Hf": 0.25}, "Ta": {"effective_coordination_number": 5.02, "oxygen_bond_angstrom": 1.936, "share_of_its_oxygens_on_Si": 0.32, "share_of_its_oxygens_on_Hf": 0.54}}, "Si_O_Si_bridges": 42, "oxygens_on_one_Si": 12, "O_O_bonds": 0}, "structure_from_the_learned_potentials": {"cell_angstrom": [10.5, 10.5, 29.0], "elements": "O O O O O Si Si Si Si O Si Si O O O O O O O O Si Si O O Si Si O O O O Si O O Si Si O O Si O O Si Si Si Si O Si O O O O O O Si Si O O O Si O O O O O Si O O O O O Si O O Hf O Hf Hf Hf Hf O O O O O O O O O O O Hf O O O O O O O O O O O O O O Hf Hf Hf O O O O O Hf Hf Hf O O O O O Hf Hf Hf Hf Hf Hf O Hf O Hf Hf O O O O O Hf Hf O O Hf O O O Ca O O Ta Ca O O O O O O Ta O O O O O O Ta O Ta O O Ta Ta", "tags": "0110100111100100111001010110001111000011111110111000011100000000001110012211112111212112212221211212122112122121212112121221222211221111212221121111111111111111111111111", "positions_angstrom": [[1.5, 6.109, 8.413], [1.763, 3.218, 12.115], [0.196, 1.304, 11.541], [9.453, 1.032, 5.086], [6.882, 6.837, 12.387], [4.208, 8.184, 6.091], [9.647, 2.476, 5.881], [6.872, 5.35, 11.786], [0.05, 7.739, 11.395], [3.569, 9.569, 10.36], [6.984, 4.136, 9.248], [3.072, 6.487, 8.28], [7.533, 4.379, 7.782], [7.713, 4.418, 12.823], [8.498, 3.562, 5.468], [2.8, 2.696, 7.405], [2.195, 1.539, 9.754], [7.449, 0.4, 15.147], [1.729, 7.753, 11.484], [9.347, 2.106, 7.444], [7.524, 4.675, 6.196], [7.727, 4.625, 14.431], [7.769, 8.031, 7.525], [2.658, 0.762, 12.362], [6.704, 9.218, 7.555], [0.432, 7.278, 8.669], [5.29, 4.901, 11.674], [3.265, 4.152, 5.321], [8.193, 6.123, 5.812], [9.105, 8.671, 5.285], [1.791, 1.784, 11.37], [4.586, 2.592, 10.737], [9.125, 0.458, 9.611], [6.064, 1.971, 10.914], [9.963, 10.041, 5.598], [0.976, 9.902, 5.078], [5.645, 8.907, 6.37], [2.952, 1.328, 8.27], [5.848, 0.358, 10.769], [1.111, 3.584, 16.078], [4.447, 4.188, 10.408], [2.57, 8.328, 10.173], [9.516, 0.244, 11.193], [3.268, 0.637, 13.868], [10.091, 9.252, 11.377], [2.338, 2.895, 5.849], [6.579, 2.131, 12.411], [3.529, 7.102, 9.737], [5.421, 4.423, 9.144], [3.351, 7.867, 7.444], [0.69, 3.065, 5.716], [9.98, 10.101, 7.22], [4.397, 5.188, 5.959], [4.903, 10.159, 9.649], [5.834, 9.069, 8.922], [4.227, 6.887, 13.588], [5.934, 4.643, 5.756], [2.359, 10.478, 5.693], [3.961, 5.355, 7.527], [3.424, 9.337, 5.271], [2.252, 0.192, 7.325], [2.692, 1.472, 5.098], [4.458, 0.77, 8.534], [8.807, 7.499, 6.418], [10.143, 7.243, 7.281], [4.354, 6.725, 5.344], [10.071, 7.001, 10.017], [7.6, 5.163, 10.344], [7.113, 2.604, 9.827], [9.003, 0.622, 8.001], [7.481, 0.161, 7.572], [1.351, 8.588, 9.098], [3.935, 4.993, 23.493], [5.085, 3.242, 23.918], [2.827, 5.013, 19.871], [7.894, 8.611, 19.82], [0.191, 9.869, 18.491], [7.684, 9.145, 16.379], [10.335, 3.252, 23.922], [1.857, 10.231, 20.085], [1.542, 8.254, 18.221], [1.481, 10.307, 16.776], [2.643, 3.25, 23.869], [1.506, 6.684, 20.279], [5.406, 4.994, 22.104], [3.887, 4.308, 16.215], [6.649, 10.235, 20.262], [5.405, 8.495, 22.102], [10.332, 10.251, 23.917], [2.247, 8.688, 15.911], [7.89, 10.249, 23.867], [7.932, 8.499, 21.91], [5.406, 1.497, 22.099], [6.827, 3.147, 20.283], [2.64, 10.247, 23.864], [1.397, 5.564, 14.239], [9.135, 5.38, 18.878], [2.684, 1.502, 21.909], [8.334, 2.774, 18.22], [2.683, 8.501, 21.905], [3.993, 3.366, 19.483], [5.082, 10.246, 23.914], [5.08, 6.744, 23.917], [9.5, 9.221, 17.085], [5.09, 7.312, 17.665], [1.271, 10.252, 22.391], [7.758, 1.334, 19.665], [7.934, 4.998, 21.912], [10.331, 6.748, 23.918], [0.37, 6.527, 16.492], [7.889, 6.752, 23.868], [6.894, 6.787, 20.283], [6.524, 3.246, 22.392], [2.375, 1.76, 19.608], [1.274, 3.252, 22.394], [5.956, 2.308, 17.026], [3.359, 7.028, 16.48], [7.935, 1.501, 21.911], [7.012, 8.113, 18.056], [7.892, 3.249, 23.869], [2.114, 5.338, 16.084], [3.933, 8.495, 23.49], [9.183, 8.499, 23.495], [7.393, 4.956, 19.578], [6.52, 6.746, 22.393], [9.186, 4.998, 23.496], [2.639, 6.751, 23.86], [3.938, 1.495, 23.493], [9.761, 8.069, 19.43], [0.208, 6.506, 18.526], [6.522, 10.247, 22.392], [0.155, 8.501, 22.105], [4.011, 6.599, 19.428], [1.79, 5.164, 18.188], [0.838, 8.32, 14.646], [4.852, 0.992, 13.9], [9.187, 1.501, 23.496], [2.86, 8.343, 19.734], [0.156, 1.504, 22.106], [2.684, 4.996, 21.907], [1.269, 6.75, 22.389], [9.229, 0.001, 19.809], [1.494, 3.348, 20.311], [0.155, 5.0, 22.103], [0.374, 3.452, 13.806], [9.879, 1.631, 16.116], [6.166, 9.174, 13.32], [8.037, 1.932, 16.578], [2.72, 5.625, 12.279], [8.318, 0.301, 12.292], [2.263, 1.56, 14.838], [3.002, 4.718, 10.28], [10.038, 6.896, 12.66], [3.231, 9.676, 14.588], [5.856, 8.098, 15.859], [4.719, 3.46, 17.607], [7.635, 3.204, 15.201], [9.269, 5.091, 14.715], [8.517, 7.838, 14.999], [3.044, 2.078, 17.636], [4.237, 8.914, 18.42], [7.546, 0.386, 17.71], [1.345, 1.774, 16.543], [6.586, 5.68, 14.843], [5.892, 7.343, 13.982], [0.724, 1.468, 18.471], [5.858, 5.037, 18.129], [10.092, 6.897, 14.585], [6.671, 0.461, 13.39]]}, "structure_after_r2SCAN": {"cell_angstrom": [10.5, 10.5, 29.0], "elements": "O O O O O Si Si Si Si O Si Si O O O O O O O O Si Si O O Si Si O O O O Si O O Si Si O O Si O O Si Si Si Si O Si O O O O O O Si Si O O O Si O O O O O Si O O O O O Si O O Hf O Hf Hf Hf Hf O O O O O O O O O O O Hf O O O O O O O O O O O O O O Hf Hf Hf O O O O O Hf Hf Hf O O O O O Hf Hf Hf Hf Hf Hf O Hf O Hf Hf O O O O O Hf Hf O O Hf O O O Ca O O Ta Ca O O O O O O Ta O O O O O O Ta O Ta O O Ta Ta", "tags": "0110100111100100111001010110001111000011111110111000011100000000001110012211112111212112212221211212122112122121212112121221222211221111212221121111111111111111111111111", "positions_angstrom": [[1.5, 6.109, 8.413], [1.816, 3.236, 12.096], [0.2, 1.374, 11.529], [9.453, 1.032, 5.086], [6.834, 6.883, 12.292], [4.208, 8.184, 6.091], [9.647, 2.476, 5.881], [6.84, 5.386, 11.722], [0.066, 7.782, 11.359], [3.6, 9.558, 10.368], [6.978, 4.12, 9.224], [3.072, 6.487, 8.28], [7.533, 4.379, 7.782], [7.713, 4.496, 12.768], [8.498, 3.562, 5.468], [2.8, 2.696, 7.405], [2.193, 1.544, 9.738], [7.485, 0.452, 15.046], [1.739, 7.758, 11.464], [9.347, 2.106, 7.444], [7.524, 4.675, 6.196], [7.735, 4.712, 14.371], [7.769, 8.031, 7.525], [2.664, 0.748, 12.288], [6.704, 9.218, 7.555], [0.447, 7.295, 8.65], [5.266, 4.909, 11.613], [3.265, 4.152, 5.321], [8.193, 6.123, 5.812], [9.105, 8.671, 5.285], [1.805, 1.81, 11.342], [4.59, 2.582, 10.728], [9.144, 0.47, 9.604], [6.078, 1.985, 10.883], [9.963, 10.041, 5.598], [0.976, 9.902, 5.078], [5.645, 8.907, 6.37], [2.952, 1.328, 8.27], [5.864, 0.37, 10.776], [1.172, 3.634, 15.924], [4.433, 4.162, 10.354], [2.593, 8.332, 10.162], [9.555, 0.282, 11.171], [3.305, 0.643, 13.775], [10.166, 9.31, 11.376], [2.338, 2.895, 5.849], [6.625, 2.188, 12.366], [3.542, 7.091, 9.742], [5.412, 4.364, 9.098], [3.351, 7.867, 7.444], [0.69, 3.065, 5.716], [9.98, 10.101, 7.22], [4.397, 5.188, 5.959], [4.919, 10.163, 9.647], [5.851, 9.072, 8.933], [4.206, 6.915, 13.529], [5.934, 4.643, 5.756], [2.359, 10.478, 5.693], [3.961, 5.355, 7.527], [3.424, 9.337, 5.271], [2.252, 0.192, 7.325], [2.692, 1.472, 5.098], [4.458, 0.77, 8.534], [8.807, 7.499, 6.418], [10.143, 7.243, 7.281], [4.354, 6.725, 5.344], [10.064, 7.058, 9.988], [7.575, 5.178, 10.294], [7.13, 2.593, 9.794], [9.003, 0.622, 8.001], [7.481, 0.161, 7.572], [1.384, 8.594, 9.08], [4.024, 5.03, 23.338], [5.174, 3.279, 23.763], [2.896, 5.05, 19.716], [7.975, 8.648, 19.664], [0.263, 9.91, 18.354], [7.719, 9.199, 16.255], [10.424, 3.288, 23.767], [1.936, 10.271, 19.94], [1.621, 8.296, 18.067], [1.524, 10.35, 16.644], [2.732, 3.286, 23.714], [1.567, 6.713, 20.127], [5.494, 5.03, 21.949], [3.956, 4.342, 16.026], [6.725, 10.267, 20.114], [5.493, 8.532, 21.947], [10.42, 10.287, 23.762], [2.253, 8.708, 15.791], [7.978, 10.286, 23.712], [8.02, 8.536, 21.755], [5.495, 1.533, 21.944], [6.898, 3.192, 20.132], [2.729, 10.283, 23.71], [1.41, 5.616, 14.115], [9.193, 5.444, 18.705], [2.773, 1.538, 21.754], [8.422, 2.82, 18.082], [2.771, 8.537, 21.75], [4.063, 3.42, 19.328], [5.171, 10.282, 23.759], [5.168, 6.78, 23.762], [9.536, 9.292, 16.974], [5.156, 7.344, 17.533], [1.359, 10.288, 22.236], [7.83, 1.371, 19.512], [8.022, 5.034, 21.757], [10.42, 6.784, 23.763], [0.459, 6.611, 16.357], [7.977, 6.789, 23.713], [6.975, 6.817, 20.132], [6.612, 3.282, 22.237], [2.441, 1.806, 19.448], [1.362, 3.289, 22.239], [6.017, 2.344, 16.921], [3.417, 7.068, 16.369], [8.024, 1.538, 21.756], [7.082, 8.141, 17.92], [7.981, 3.286, 23.714], [2.19, 5.374, 15.929], [4.021, 8.531, 23.335], [9.272, 8.535, 23.34], [7.455, 4.993, 19.401], [6.608, 6.782, 22.238], [9.275, 5.034, 23.341], [2.728, 6.787, 23.706], [4.027, 1.532, 23.338], [9.85, 8.114, 19.287], [0.283, 6.544, 18.382], [6.61, 10.283, 22.237], [0.243, 8.537, 21.95], [4.073, 6.634, 19.295], [1.869, 5.206, 18.028], [0.848, 8.406, 14.502], [4.872, 1.045, 13.807], [9.276, 1.537, 23.342], [2.934, 8.385, 19.577], [0.245, 1.541, 21.951], [2.773, 5.032, 21.752], [1.357, 6.786, 22.234], [9.296, 0.042, 19.665], [1.568, 3.389, 20.158], [0.243, 5.036, 21.948], [0.328, 3.538, 13.679], [9.925, 1.697, 15.95], [6.152, 9.216, 13.217], [8.09, 1.982, 16.445], [2.766, 5.631, 12.192], [8.345, 0.329, 12.248], [2.32, 1.576, 14.736], [2.99, 4.687, 10.202], [10.002, 6.917, 12.586], [3.278, 9.68, 14.487], [5.88, 8.185, 15.749], [4.759, 3.497, 17.439], [7.65, 3.272, 15.107], [9.271, 5.173, 14.677], [8.539, 7.899, 14.891], [3.093, 2.145, 17.483], [4.323, 8.957, 18.3], [7.592, 0.441, 17.59], [1.384, 1.822, 16.394], [6.589, 5.758, 14.787], [5.869, 7.4, 13.891], [0.786, 1.519, 18.332], [5.905, 5.092, 17.971], [10.122, 6.968, 14.495], [6.686, 0.495, 13.297]]}, "run_times": ["melt and quench of 2 cells with the learned potential PET-MAD, 64 runs (169 atoms): 2,121 to 4,996 s each on 4 vCPUs (AMD EPYC, Intel Xeon).", "r²SCAN relaxation, 128 runs (169 atoms): 104 to 1,045 s each on 16 vCPUs (AMD EPYC, Intel Xeon).", "HSE06 single point, 4 runs (169 atoms): 406 to 755 s each on 16 vCPUs (AMD EPYC)."]}